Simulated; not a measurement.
{"formula": "SrPd3O6", "space_group": "Cmmm", "property": "lattice thermal conductivity", "of": {"temperature_K": 600}, "method": {"name": "the phonons' Boltzmann equation with three-phonon, four-phonon and isotope scattering but none by electrons, and wave-like tunnelling between branches, on forces from r²SCAN", "program": "The DFT code, phono3py 4.13 and FourPhonon 1.3, with our own scripts for the force constants", "known_error": "In our test of r²SCAN near 300 K on 44 crystals that are bonded in three dimensions, it lay typically 13% above single crystals' measured values and 50% above polycrystals', and one in ten was off by a factor of 2. None of those was a metal or a magnet, or held hydrogen."}, "notes": ["The conductivity is a mean over directions, for the perfect lattice as it is at 0 K, whether or not that survives to this temperature.", "The force constants were fitted to the forces in 128 randomly displaced supercells, without the long-range forces of Born charges, which need a gap.", "In r²SCAN the crystal has no gap, or one of under 0.1 eV. Heat that electrons carry, which is most of a good metal's, is left out, and so is their scattering of phonons. In our test, InAs, InSb and black phosphorus, whose calculated gaps are under 0.1 eV, came within 13% of their measured conductivities. Cu, TiC and θ-TaN came within 15% of the lattice's part in published calculations that have that scattering, but W was 4 times as high. Al was about 2 to 3.5 times as high as published even without it. TiN, HfN, TaC and NbC, which were checked for their high values, were 4 to 9 times as high as published lattice parts.", "The strongest bonds set the cubic forces' share, which says little of a loosely held atom.", "The carriers' medians are weighted by the heat that each mode carries, and that of the free path needn't be the product of the other two. These medians follow whichever modes still carry the heat, so more scattering can raise them.", "Branches are counted from the lowest at each wavevector.", "The phonons' mesh has 910 wavevectors, and a listed mode's share of the heat is that of all its equivalent wavevectors together. The modes nearest Γ also stand for the longer waves that the mesh misses, so their shares, and those of the lowest frequencies, depend on the mesh.", "Tunnelling between branches is in the conductivity, and is left out of the shares of the heat and of the medians.", "The crystal is taken as perfectly ordered, and any mixing of its elements on one kind of site, as in a solid solution, would usually lower the conductivity, and greatly if their masses differ widely.", "An element's sites are numbered in the order in which the structure lists them.", "The heat capacity and the diffusivity too are the vibrations' alone.", "The supercells' electrons are smeared by 0.2 eV, which weakens any anomaly that comes from the Fermi surface.", "Wavevectors q are in the reciprocal axes of the conventional cell."], "caution": "The crystal's structure or ground state is in some doubt; see the notes after the results.", "values": {"conductivity_W_per_m_K": 16, "conductivity_by_axis_W_per_m_K": {"a": 16, "b": 14, "c": 16}, "isotopically_pure_conductivity_W_per_m_K": 16, "conductivity_in_100_nm_grains_W_per_m_K": 9.3, "conductivity_by_axis_within_one_100_nm_grain_W_per_m_K": {"a": 9.2, "b": 7.9, "c": 11}, "frequency_below_which_heat_is_carried_in_100_nm_grains_cm-1": {"50%": 113, "90%": 368}, "percent_of_heat_by_the_lowest_three_branches_in_100_nm_grains": 52, "lattice_thermal_diffusivity_mm2_per_s": 4.9, "isochoric_heat_capacity_MJ_per_m3_K": 3.17, "heat_carriers": {"median_free_path_nm": 54, "median_speed_km_per_s": 3.0, "median_lifetime_ps": 15, "percent_of_heat_capacity_that_carries_half_the_heat": 1.1}, "frequency_below_which_heat_is_carried_cm-1": {"50%": 72, "90%": 241}, "percent_of_heat_by_frequency_cm-1": {"0 to 50": 32, "50 to 100": 33, "100 to 150": 12, "150 to 200": 10, "200 to 250": 5, "250 to 300": 2, "300 to 350": 0, "350 to 400": 1, "400 to 450": 1, "over 450": 4}, "percent_of_heat_by_branch": {"1": 26, "2": 22, "3": 22, "4": 3, "5": 3, "6": 3, "7 to 30": 21}, "modes_that_carry_the_most_heat": [{"branch": 3, "at": "q = (1/7, 1/5, 1/13)", "equivalent_wavevectors": 8, "frequency_cm-1": 72, "speed_km_per_s": 6.1, "lifetime_ps": 24, "percent_of_heat": 2.5}, {"branch": 2, "at": "q = (0, 0, 1/13)", "equivalent_wavevectors": 2, "frequency_cm-1": 20, "speed_km_per_s": 2.5, "lifetime_ps": 360, "percent_of_heat": 2.5}, {"branch": 3, "at": "q = (0, 1/5, 0)", "equivalent_wavevectors": 2, "frequency_cm-1": 42, "speed_km_per_s": 6.5, "lifetime_ps": 70, "percent_of_heat": 2.4}, {"branch": 1, "at": "q = (1/7, 1/5, 1/13)", "equivalent_wavevectors": 8, "frequency_cm-1": 36, "speed_km_per_s": 3.0, "lifetime_ps": 84, "percent_of_heat": 2.2}, {"branch": 3, "at": "q = (1/7, 0, 0)", "equivalent_wavevectors": 2, "frequency_cm-1": 46, "speed_km_per_s": 7.0, "lifetime_ps": 54, "percent_of_heat": 2.2}, {"branch": 1, "at": "q = (1/7, 1/5, 0)", "equivalent_wavevectors": 4, "frequency_cm-1": 23, "speed_km_per_s": 2.6, "lifetime_ps": 220, "percent_of_heat": 2.1}, {"branch": 1, "at": "q = (0, 1/5, 0)", "equivalent_wavevectors": 2, "frequency_cm-1": 15, "speed_km_per_s": 2.4, "lifetime_ps": 420, "percent_of_heat": 1.9}, {"branch": 3, "at": "q = (1/7, 0, 1/13)", "equivalent_wavevectors": 4, "frequency_cm-1": 59, "speed_km_per_s": 5.8, "lifetime_ps": 35, "percent_of_heat": 1.9}], "heat_capacity_weighted_anharmonic_linewidth_percent_of_frequency": 1.3, "cubic_forces_at_classical_thermal_displacements_percent_of_harmonic": 20, "four_phonon_percent_of_heat_carrying_phonons_scattering": 12, "tunnelling_percent_of_conductivity": 2}, "structure": {"cell": {"a": 7.314, "b": 10.38, "c": 3.192}, "sites": [["Sr", "2a", 0, 0, 0], ["Pd", "2b", 0.5, 0, 0], ["Pd", "4f", 0.25, 0.25, 0.5], ["O", "4j", 0, 0.1751, 0.5], ["O", "8p", 0.201, 0.3695, 0]], "relaxed_in": "r²SCAN", "starting_structure": "a calculated one, made by putting other elements into a structure from the Materials Project or the Crystallography Open Database and relaxing it with the learned potential PET-OMat"}, "ground_state": {"method": "r²SCAN", "program": "dft", "energy_above_hull_meV_per_atom": 0, "magnetic_order": "none"}, "notes_on_the_results": {"notes": ["The conductivity would be 15% higher without four-phonon scattering, and unchanged in the relaxation-time approximation.", "Our own correction for the longest sound waves, which phono3py's mesh samples poorly, gives 12% of the conductivity.", "The grains' walls are taken to scatter every phonon. The conductivity in grains includes 0.28 W/(m K) of tunnelling, which was calculated again with the walls' scattering added to the modes' widths. The values by axis within one grain include tunnelling.", "By the fitted force constants, the lowest optical mode at Γ is 110 cm⁻¹, moving the atoms mostly along c, with 65% of its kinetic energy on Sr and 26% on Pd (22% on Pd1); and the lowest mode of the waves that double the cell, at q = (1/2, 1/2, 0), is 63 cm⁻¹, moving the atoms mostly along c, with 42% of its kinetic energy on Sr, 37% on Pd (37% on Pd2) and 21% on O (12% on O1). A mode can be low because its atoms are heavy, so these shares needn't show which atom is held most loosely.", "A separate calculation of its harmonic spectrum, by frozen waves, found no imaginary mode at its own wavevectors.", "The remaining notes are on the crystal's structure and ground state.", "The ground state's bands, in r²SCAN, touch or overlap only slightly, and that functional can close a real gap."]}, "run_times": {"this_property": ["Drawing of randomly displaced supercells: 1 s on 4 vCPUs (AMD EPYC).", "r²SCAN single point, 132 runs: from 13 s (30 atoms, 48 k-points) to 52 s (50 atoms, 3×3×3 k-mesh) on 16 vCPUs, summing to 50 min.", "phono3py and FourPhonon, phonon Boltzmann transport with three-phonon scattering and randomly sampled four-phonon processes, after a fit of force constants to given forces (10 atoms, 910 three-phonon q-points): 3.1 min on 16 vCPUs (AMD EPYC).", "Together these used 14 vCPU-hours."]}}